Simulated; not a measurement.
{"formula": "BaY3Ru", "space_group": "P6_3/mmc", "property": "relaxed structure and formation energy", "method": {"name": "r²SCAN", "program": "dft", "known_error": "On alloys and other crystals with few anions or none in our tests, it missed measured formation enthalpies by 0.05 eV per atom and volumes by 1.5% on average. Its competing phases and elements may have used any of our builds. Put on one zero, their energies agreed within 0.13 meV per atom in nine of ten, but about one magnetic run in fifty ended in another state."}, "notes": ["A learned potential took the relaxation's first steps, and DFT finished it. No distortion of lower symmetry was looked for, except any that an order of spins or orbitals brings, so the crystal may be unstable against one.", "The hull is built from a list of measured and predicted phases of these elements, in the same method. Most of those were relaxed by a learned potential and then loosely by DFT, which in a few left the potential's cell as it was.", "In our tests the cohesive energies of 22 transition metals missed by 0.4 eV per atom on average, and a compound carries its elements' errors in proportion.", "The states at the Fermi level are averaged over about 0.1 eV.", "The formation energy is relative to bcc Ba, hcp Y (ferromagnetic in r²SCAN, unlike the real metal; the moments lower that metal by about 40 meV per Y atom) and hcp Ru.", "Our list of phases has no other structure of this formula, so none was compared."], "caution": "Some of these results are doubtful; see the notes after them.", "structure": {"cell": {"a": 7.899, "c": 6.282}, "sites": [["Ba", "2c", "1/3", "2/3", 0.25], ["Y", "6h", 0.8365, 0.673, 0.25], ["Ru", "2a", 0, 0, 0]], "relaxed_in": "r²SCAN", "before_relaxation": {"source": "a calculated one from the Alexandria database", "space_group": "P6_3/mmc", "cell": {"a": 7.893, "c": 6.212}, "sites": [["Ba", "2c", "1/3", "2/3", 0.25], ["Y", "6h", 0.8343, 0.6686, 0.25], ["Ru", "2a", 0, 0, 0]]}}, "values": {"formation_energy_eV_per_atom": -0.177, "energy_above_hull_meV_per_atom": 58, "cohesive_energy_eV_per_atom": 4.32, "band_gap_eV": 0.0, "states_at_fermi_level_per_eV_per_atom": 0.79, "unenhanced_sommerfeld_coefficient_mJ_per_K2_per_mol_of_atoms": 1.87, "density_g_per_cm3": 4.94, "volume_Å3_per_atom": 33.95, "magnetic_order": "ferromagnetic", "kind_of_order_is_decided_in_this_method": false, "net_moment_μB_per_formula_unit": 0.59, "dimensions_of_bonding": 3, "is_polar": false, "nearest_neighbours_Å": {"Y–Ru": 2.73, "Ba–Y": 3.91}, "neighbours": {"Ba": "12 Y (6 at 3.91 and 6 at 3.95 Å) [anticuboctahedron]", "Y": "2 Ru at 2.73 Å (70° apart), 6 Y (4 at 3.86 and 2 at 3.88 Å) and 4 Ba (2 at 3.91 and 2 at 3.95 Å)", "Ru": "6 Y at 2.73 Å and 2 Ru at 3.14 Å"}, "lowest_mixture_of_other_formulas": [{"formula": "Y3Ru", "space_group": "Pnma", "share_of_atoms": 0.8, "formation_energy_eV_per_atom": -0.293, "structure_is_from": "the Materials Project"}, {"formula": "Ba", "share_of_atoms": 0.2}], "energy_above_that_mixture_meV_per_atom": 58}, "notes_on_the_results": {"notes": ["The magnetic order is undecided, since a rougher run with opposed spins, which are slight within the atomic spheres, ended near or below parallel spins and wasn't followed up. DFT often gives a metal weak moments that the real one lacks, so this one's may not be real."]}, "run_times": {"relaxation_and_ground_state": ["The learned potential PET-MAD, first guess at the structure, which DFT may not use (10 atoms): 10 s on 4 vCPUs (AMD EPYC).", "r²SCAN single point, 7 runs (10 atoms): from 16 s (150 k-points, light settings) to 91 s (150 k-points, spin-polarised, light settings) on 4 vCPUs (Intel Xeon), summing to 5.0 min.", "r²SCAN single point, 4 runs (spin-polarised): from 8 s to 41 s (both of those: 10 atoms, 150 k-points, light settings) on 16 vCPUs, summing to 94 s.", "r²SCAN relaxation, 2 runs (10 atoms, 150 k-points): 4 s (3 steps) and 24 s (spin-polarised, 4 steps) on 16 vCPUs.", "r²SCAN single point with band energies (10 atoms, 392 k-points, bands at 92 k-points, spin-polarised): 39 s on 16 vCPUs (Intel Xeon).", "Together these used 64 vCPU-minutes."]}}